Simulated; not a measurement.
{"formula": "TlMoF4", "space_group": "C2/c", "property": "effective masses", "method": {"name": "r²SCAN+U without spin–orbit coupling or phonons, as the bare bands' conductivity masses, averaged over each edge's carriers at 300 K", "program": "The DFT code and BoltzTraP2 26.3.1"}, "notes": ["A carrier's mass is the harmonic mean over directions.", "The distance to the next band is the least at one k-point, among the states within 0.1 eV of the edge.", "Spin–orbit coupling on its heavy atoms can change the masses markedly.", "The moments are held in their order, which a real crystal may have lost at 300 K. Another order, even of nearly the same energy, can halve or double a heavy mass.", "These masses can depend strongly on the U, and with the same U two codes differed by a quarter in one of our tests. Real carriers in such a crystal may hop as small polarons, which are left out.", "Coordinates of k are in the reciprocal axes of the conventional cell.", "The remaining notes are on the crystal's structure and ground state.", "The gap in r²SCAN+U may be too narrow, but a U on Mo or W can also open a gap in a crystal that is really a metal.", "r²SCAN+U can choose the wrong magnetic order, or give one to a crystal that really has none."], "caution": "Some of these results are doubtful; see the notes after them.", "values": {"electron_mass_mₑ": 0.59, "electron_masses_by_direction_mₑ": {"at 5° from the normal to the bc plane": 0.52, "along b": 0.63, "at 5° from c": 0.65}, "electron_density_of_states_mass_mₑ": 0.61, "effective_density_of_conduction_states_at_300_K_per_cm3": 1.2e+19, "conduction_bottom_at": "zone-boundary point k = (1, 0, 0)", "distance_to_the_next_conduction_band_of_its_spin_eV": 0.21, "hole_mass_mₑ": 3.9, "hole_masses_by_direction_mₑ": {"at 7° from a": 2.0, "along b": 6.0, "at 7° from the normal to the ab plane": 9.2}, "hole_density_of_states_mass_mₑ": 5.9, "effective_density_of_valence_states_at_300_K_per_cm3": 3.6e+20, "valence_top_at": "zone-boundary point k = (1, 0, 0)", "distance_to_the_next_valence_band_of_its_spin_eV": 0.05}, "structure": {"cell": {"a": 13.751, "b": 5.278, "c": 5.716, "beta": 107.74}, "sites": [["Tl", "4e", 0, 0.2276, 0.25], ["Mo", "4c", 0.25, 0.25, 0], ["F", "8f", 0.1054, 0.3821, 0.9422], ["F", "8f", 0.2053, 0.0658, 0.6614]], "relaxed_in": "r²SCAN+U (U = 2.7 eV on Mo)", "starting_structure": "a calculated one, made by putting other elements into a structure from the Materials Project or the Crystallography Open Database and relaxing it with the learned potential PET-OMat"}, "ground_state": {"method": "r²SCAN+U", "program": "dft", "energy_above_hull_meV_per_atom": 0, "magnetic_order": "antiferromagnetic"}, "notes_on_the_results": {"notes": ["HSE06 puts the conduction bottom at Γ, so the electrons' masses may differ from these."], "on_the_method": {"known_error": "We have no test on magnets or on bands as narrow as its holes', whose masses depend strongly on the functional and the U, and whose real carriers often hop as small polarons."}}, "run_times": {"this_property": ["r²SCAN+U single point with band energies, 5 runs (12 atoms, 200 k-points, spin-polarised): from 19 s (bands at 148 k-points) to 36 s (bands at 263 k-points) on 16 vCPUs, summing to 2.0 min.", "BoltzTraP2, band interpolation and Boltzmann transport (12 atoms, 8 bands, 673 irreducible k-points): 16 s on 4 vCPUs (AMD EPYC).", "Together these used 34 vCPU-minutes."]}}